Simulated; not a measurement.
{"formula": "NaZnScCl6", "space_group": "P-31c", "property": "effective masses", "method": {"name": "r²SCAN+rVV10 without spin–orbit coupling or phonons, as the bare bands' conductivity masses, averaged over each edge's carriers at 300 K", "program": "The DFT code and BoltzTraP2 26.3.1"}, "notes": ["A carrier's mass is the harmonic mean over directions.", "The distance to the next band is the least at one k-point, among the states within 0.1 eV of the edge.", "A density-of-states mass gives the effective density of states at 300 K, and can lie under the conductivity mass where a band isn't parabolic.", "Coordinates of k are in the reciprocal axes of the conventional cell.", "The remaining notes are on the crystal's structure and ground state.", "The gap of a halide in r²SCAN+rVV10 is typically 25 to 35% too narrow, by our tests."], "caution": "Some of these results are doubtful; see the notes after them.", "values": {"electron_mass_mₑ": 5.8, "electron_masses_by_direction_mₑ": {"in the ab plane": 4.2, "along c": 21}, "electron_density_of_states_mass_mₑ": 4.7, "effective_density_of_conduction_states_at_300_K_per_cm3": 2.5e+20, "conduction_bottom_at": "Γ", "distance_to_the_next_conduction_band_eV": 0.0, "hole_mass_mₑ": 5.9, "hole_masses_by_direction_mₑ": {"in the ab plane": 5.5, "along c": 7.1}, "hole_density_of_states_mass_mₑ": 17, "effective_density_of_valence_states_at_300_K_per_cm3": 1.8e+21, "valence_top_at": "near k = (0.27, −0.14, 0.4)", "distance_to_the_next_valence_band_eV": 0.0}, "structure": {"cell": {"a": 6.33, "c": 12.062}, "sites": [["Na", "2b", 0, 0, 0], ["Zn", "2c", "1/3", "2/3", 0.25], ["Sc", "2d", "2/3", "1/3", 0.25], ["Cl", "12i", 0.0039, 0.3609, 0.1335]], "relaxed_in": "r²SCAN+rVV10", "starting_structure": "a calculated one from the Alexandria database"}, "ground_state": {"method": "r²SCAN+rVV10", "program": "dft", "energy_above_hull_meV_per_atom": 9, "magnetic_order": "none"}, "notes_on_the_results": {"notes": ["The valence band comes within 0.02 eV of its top at Γ too."], "on_the_method": {"known_error": "We have no test on bands as narrow as its electrons' and holes', whose masses depend strongly on the functional, and whose real carriers often hop as small polarons."}}, "run_times": {"this_property": ["r²SCAN+rVV10 single point with band energies, 5 runs (18 atoms, 32 k-points): from 8 s (bands at 28 k-points) to 25 s (bands at 320 k-points) on 16 vCPUs (Intel Xeon), summing to 83 s.", "r²SCAN+rVV10 single point with band energies (18 atoms, 32 k-points, bands at 1 k-point): 13 s on 4 vCPUs (Intel Xeon).", "BoltzTraP2, band interpolation and Boltzmann transport (18 atoms, 20 bands, 357 irreducible k-points): 10 s on 4 vCPUs (AMD EPYC).", "Together these used 24 vCPU-minutes."]}}